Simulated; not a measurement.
{"formula": "BaMoFeP2", "space_group": "I-4m2", "property": "orbital make-up of the electronic states", "method": {"name": "r²SCAN, with Löwdin's projections of the states", "program": "our DFT code", "known_error": "In our tests on 61 crystals, our DFT code and VASP agreed within 0.05 eV on a centre and 1 point on a share nine times in ten, but another choice of orbitals often changes a share by 10 to 60% of itself, and typically moves a centre by 0.1 eV, or by 0.3 for an early metal's d and 0.7 for a metal's p."}, "notes": ["Our DFT code projects the states on free atoms' orbitals, made orthogonal by Löwdin's method, and our own script averages over energy, so counts and shares are approximate.", "A shell's centre is the mean energy of the middle 80% of its filled states, over all its element's atoms, and its marks are the means around their 10% and 90% points. Its count includes its share of the bonds, so a formally empty shell has one too.", "Energies are from the Fermi level, and states are counted down to −12 eV, or −17 for Ba 5p, Mo 4d and P 3p. A shell may have gaps between its marks, so its centre is a mean and needn't be a level. Weight in a distant band can pull a mark far out, and the centre too.", "Densities of states are of both spins, and are converged to about 5%, except beside narrow peaks and in dips. Those at the Fermi level are averaged over about 0.1 eV, so beside a steep edge they take in its tail.", "The rest of the states lies in shells that aren't named, such as most elements' outer s, or in no orbital, as between the atoms. Most metals' empty p shells aren't projected on, so their neighbours' counts and shares take in part of that weight.", "The empty d shell of Ba is projected on for the shares, and not for the counts.", "The d shell of Ba is wide enough to take in part of the neighbours' states, so its weight at the Fermi level can be too high.", "These states are calculated without spin–orbit coupling, which would split Ba 5p.", "The remaining notes are on the crystal's structure and ground state.", "r²SCAN puts the magnetic metals Cr, Fe and Co too low in energy beside many of their compounds, so one that has been made can seem unstable, most of all where that element is among its competing phases.", "r²SCAN can give a metal moments that are too large, or that the real one lacks, and can choose the wrong order."], "caution": "The crystal's structure or ground state is in some doubt; see the notes after the results.", "values": {"filled_shells": {"Ba 5p": {"electrons_per_atom": 6.0, "centre_eV": -14.08, "lower_mark_eV": -14.6, "upper_mark_eV": -13.1}, "Mo 4d": {"electrons_per_atom": 5.6, "centre_eV": -2.85, "lower_mark_eV": -6.7, "upper_mark_eV": -0.5}, "Fe 3d": {"electrons_per_atom": 6.8, "centre_eV": -2.78, "lower_mark_eV": -4.8, "upper_mark_eV": -0.8}, "P 3p": {"electrons_per_atom": 4.0, "centre_eV": -3.92, "lower_mark_eV": -5.5, "upper_mark_eV": -1.8}}, "states_at_the_fermi_level_per_eV_per_atom": 0.37, "mean_states_per_eV_per_atom_in_ranges_from_the_fermi_level": {"−1.5 to 0 eV": 0.55, "−0.3 to 0 eV": 0.36, "0 to 0.3 eV": 0.4, "0 to 1.5 eV": 0.7}, "shares_at_the_fermi_level_percent": {"Mo 4d": 38, "Fe 3d": 30, "P 3p": 14, "Ba 5d": 10, "the rest": 7}, "states_at_the_fermi_level_per_eV_per_atom_of_its_element": {"Ba 5d": 0.19, "Mo 4d": 0.7, "Fe 3d": 0.56, "P 3p": 0.13}}, "structure": {"cell": {"a": 3.888, "c": 13.28}, "sites": [["Ba", "2a", 0, 0, 0], ["Mo", "2c", 0, 0.5, 0.25], ["Fe", "2d", 0, 0.5, 0.75], ["P", "4e", 0, 0, 0.3537]], "relaxed_in": "r²SCAN", "starting_structure": "a calculated one from the Alexandria database"}, "ground_state": {"method": "r²SCAN", "program": "our DFT code", "energy_above_hull_meV_per_atom": 7, "magnetic_order": "ferromagnetic", "kind_of_order_is_decided_in_this_method": false}, "notes_on_the_results": {"notes": ["Within 1.5 eV of the Fermi level the density of states, per eV and atom and averaged over about 0.1 eV, is highest (1.12) at +1.25 eV. Within 1.5 eV of the Fermi level it is lowest (0.34) at −0.05 eV.", "The remaining notes are on the crystal's structure and ground state.", "The magnetic order is undecided, since the lowest states are too close to rank with confidence."]}, "run_times": {"this_property": ["Our DFT code, r²SCAN single point with density of states, 2 runs (5 atoms, 10×10×10 k-mesh, 18×18×18 k-mesh for the density of states, spin-polarised): 69 to 72 s each on 16 vCPUs (Intel Xeon).", "Of these, the runs added for the analysis of the shells (methods run: r²SCAN) used 19 vCPU-minutes.", "Of these, the runs added for the analysis of the Fermi level (methods run: r²SCAN) used 18 vCPU-minutes.", "A calculation may also rest on runs that weren't added for it."]}}